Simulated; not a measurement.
{"formula": "ZnS", "space_group": "F-43m", "property": "point defect", "of": {"defect": "Cl on S's site"}, "method": {"name": "HSE06 supercell at one k-point, with the atoms relaxed from where r²SCAN left them after a search in PBEsol, and corrected for its size, with r²SCAN's changes of energy in a larger supercell of 128 atoms", "program": "VASP 6.6.1, with our DFT code for the band gap and the permittivities, and pydefect 0.10.1 for the correction", "known_error": "Twenty donors' levels were 0.13 eV from measured ones on average, but the eight deeper than 0.1 eV were 0.3 off and the worst 1.2; those tests had no larger supercell and no relaxation in the hybrid."}, "notes": ["Charges from +1 to −1 were calculated, in a supercell of 54 atoms whose images lie 11.4 Å apart. There, at one mean-value k-point, away from Γ, VASP relaxed eight defect structures with PBEsol, and then, with r²SCAN, the best at each charge that the defect held. A relaxation stops, often at its first step in the second functional, once it is predicted to gain under 4 meV more in the first or 8 meV in the second, and that gain is counted. One that runs out of steps may have up to 50 meV left. The size correction (after Kumagai and Oba) uses a static permittivity of 8.5.", "A DX centre isn't ruled out, since the search has missed that deep state of charge −1 in other such donors. Only the nearest neighbours are listed, so longer bonds may be left out.", "The remaining notes are on the crystal's structure and ground state.", "The gap in r²SCAN is typically 20 to 30% too narrow, by our tests."], "caution": "Some of these results are doubtful; see the notes after them.", "structure": {"cell": {"a": 5.39}, "sites": [["Zn", "4a", 0, 0, 0], ["S", "4c", 0.25, 0.25, 0.25]], "relaxed_in": "r²SCAN", "starting_structure": "a measured one from the Crystallography Open Database"}, "values": {"host_band_gap_eV": 3.37, "stable_charges": [1, 0], "further_charges_may_be_stable": true, "transition_levels": [{"charges": "+1/0", "above_valence_band_eV": 3.33, "below_conduction_band_eV": 0.04, "kind": "shallow donor"}]}, "measured": ["Measured on ZnS (phase not stated): defect level below the conduction band 100 meV (for Cl, donor, anion site).", "Measured on ZnS (phase not stated): defect level below the conduction band 0.1 eV (for Cl, donor, Cl on S site)."], "ground_state": {"method": "r²SCAN", "program": "our DFT code", "energy_above_hull_meV_per_atom": 0, "magnetic_order": "none"}, "notes_on_the_results": {"notes": ["VASP then relaxed the perfect cell and two of the defect's structures in HSE06, on the same lattice. The perfect cell's atoms hardly moved. The valence-band top is the perfect cell's highest level, moved by r²SCAN's step from its k-point to the true top, and the gap of 3.4 eV is HSE06's by our DFT code.", "With r²SCAN, VASP also relaxed the states that are stable or nearly so in a larger supercell, of 128 atoms whose images lie 15.2 Å apart, and corrected them likewise. That changed their energies by −0.01 eV at +1. HSE06 wasn't run in that cell, and its energies at those charges are given the same changes.", "As the Fermi level rises through the gap, the defect's charge goes from +1 to 0. (+1/0) is shallow: no deeper state of its electron was found, and a hydrogen-like model with a calculated band mass of 0.2 free-electron masses binds it by roughly 0.038 eV. No negative state was found to be stable in the gap.", "Counting from the valence-band top, the study from r²SCAN's energies, in the same gap, has (+1/0) shallow, about 0.038 eV from the conduction-band bottom by a hydrogen-like model.", "At a charge of +1, it has 4 Zn at 2.54 to 2.59 Å, where S had 4 Zn at 2.33 Å.", "The defect's own relaxation in HSE06 gained 0.00 eV at +1 and 0.01 eV at 0.", "A shallow level's depth isn't the hybrid's own, since the model takes its mass and permittivity from the study in r²SCAN. HSE06 often makes so wide a gap too narrow, by a few tenths of an eV or, in the widest, by over 2 eV, so levels may lie further from one edge or both than is given, and one just inside the true gap may be missed."]}, "run_times": {"this_property": ["Our DFT code, r²SCAN single point (2 atoms, 6×6×6 k-mesh): 4 s on 4 vCPUs (AMD EPYC).", "Our DFT code, HSE06 single point (2 atoms, 6×6×6 k-mesh): 4 s on 16 vCPUs (AMD EPYC).", "Our DFT code, r²SCAN single point with band energies (2 atoms, 432 k-points, bands at 4 k-points): 3 s on 4 vCPUs (AMD EPYC).", "Our DFT code, r²SCAN DFPT Γ-point phonons, permittivity and Born charges with their ground state (2 atoms, 7×7×7 k-mesh, 7×7×7 k-mesh for the density and further k-points of its own for the field's response): 7 s on 4 vCPUs (AMD EPYC).", "pydefect, finite-size charge corrections, 15 runs: 2 to 4 s each on 4 vCPUs, summing to 35 s.", "Its runs, timed or not, include those on the perfect crystal, and the semilocal search for the defect's structures."]}}